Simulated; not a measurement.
{"material": "amorphous Si₅₀Na₃₅Li₁₅ oxide", "nominal_atomic_percent": {"Li": 6.67, "Na": 15.56, "O": 55.56, "Si": 22.22}, "how_its_cells_were_made": "The learned potential PET-MAD-S 1.6 cooled 6 melts of about 99 atoms (starting temperature 3500 to 4200 K) at 97 to 110 K/ps, with its pressure corrected to DFT's, to 45% of their starting temperature, and then to 300 K in a few ps. VASP, in r²SCAN+rVV10 without spin, then relaxed each glass's atoms and volume at 0 K. Springs kept the hot anions from pairing. So fast a quench leaves more disorder than a real glass has, and the composition may really crystallise or unmix.", "cell": "Number 5 of 6. One cell's values scatter about the glass's.", "atoms_in_the_cell": {"Li": 7, "Na": 15, "O": 55, "Si": 22}, "structure": {"method": "A learned potential's quench, last relaxed in r²SCAN+rVV10 by our DFT code.", "cubic_cell_side_angstrom": 11.027, "positions_angstrom": {"Li": [[10.5, 5.9, 9.21], [4.58, 8.63, 8.95], [8.46, 3.39, 10.01], [0.31, 4.26, 3.2], [0.94, 7.28, 1.64], [3.59, 3.45, 4.34], [7.35, 9.75, 8.74]], "Na": [[5.09, 4.03, 0.8], [1.3, 4.49, 5.98], [9.29, 0.63, 9.38], [10.99, 8.67, 10.49], [7.99, 2.83, 1.53], [6.68, 3.13, 4.34], [5.67, 9.36, 2.66], [7.53, 6.75, 9.44], [1.9, 10.6, 8.4], [3.87, 1.77, 7.01], [2.01, 5.06, 0.2], [1.01, 10.57, 2.38], [3.14, 5.94, 3.36], [1.88, 7.1, 7.92], [1.17, 1.41, 5.7]], "O": [[4.92, 0.56, 2.3], [8.75, 9.33, 3.98], [4.06, 10.17, 4.26], [2.47, 8.21, 5.2], [4.58, 6.94, 9.99], [2.5, 10.79, 6.28], [1.82, 2.56, 7.65], [9.65, 9.53, 6.46], [3.02, 9.24, 9.72], [3.86, 5.87, 7.74], [0.8, 1.96, 1.55], [5.57, 2.37, 8.44], [0.9, 3.14, 10.23], [3.82, 6.04, 1.35], [0.25, 9.15, 4.36], [6.65, 4.77, 2.53], [9.59, 2.06, 11.02], [3.43, 2.37, 1.23], [6.36, 8.24, 8.08], [6.34, 6.89, 0.85], [6.0, 5.05, 8.95], [0.01, 6.53, 0.19], [4.6, 1.87, 4.67], [9.64, 4.84, 6.45], [0.28, 6.84, 5.84], [7.13, 0.43, 9.25], [2.91, 10.9, 0.77], [0.87, 5.02, 8.33], [4.31, 8.65, 0.93], [2.49, 1.11, 3.32], [9.13, 9.35, 9.12], [5.64, 4.15, 6.56], [8.51, 2.12, 3.45], [1.57, 8.83, 0.99], [10.55, 4.2, 1.28], [10.23, 0.46, 4.71], [1.07, 6.75, 3.38], [6.77, 8.8, 5.45], [8.73, 6.93, 5.18], [3.66, 4.38, 10.01], [4.41, 9.02, 6.65], [7.06, 7.43, 3.22], [9.05, 5.15, 10.26], [0.52, 8.82, 8.23], [8.79, 6.19, 1.69], [5.5, 6.69, 5.93], [8.86, 2.32, 6.01], [9.53, 7.16, 7.72], [6.79, 2.77, 10.7], [7.88, 3.63, 8.0], [10.94, 2.97, 4.54], [10.32, 2.89, 8.18], [2.19, 3.79, 3.03], [3.48, 4.97, 5.3], [4.95, 0.89, 10.59]], "Si": [[1.01, 7.71, 4.62], [4.07, 0.71, 3.74], [4.58, 5.42, 6.33], [4.43, 5.48, 9.24], [6.22, 1.58, 9.8], [2.18, 2.4, 2.3], [3.28, 9.59, 5.62], [6.27, 3.75, 8.01], [0.87, 3.44, 8.59], [7.84, 8.08, 4.47], [4.11, 0.93, 0.9], [9.23, 3.41, 7.12], [5.8, 8.16, 6.6], [2.9, 9.32, 0.27], [10.91, 2.79, 0.44], [7.2, 6.18, 2.1], [9.82, 5.56, 0.58], [9.95, 9.92, 4.92], [4.72, 7.08, 0.6], [9.79, 6.43, 6.29], [10.0, 8.8, 7.91], [9.62, 2.05, 4.54]]}}, "density": {"method": "The volume that VASP's r²SCAN+rVV10 gave after the learned potential's quench.", "known_error": "It was 4% from the measured density (root mean square) in 45 oxide glasses and dense films.", "g_per_cm3": 2.34}, "thermal_conductivity": {"method": "Calculated by the harmonic theory of Allen and Feldman, in r²SCAN+rVV10 without spin, by our plane-wave PAW DFT code. That relaxed the cell's atoms again at its volume, to 0.003 eV/Å, and found its force constants by perturbation theory, at 500 eV and Γ. They were interpolated to 4×4×4 wavevectors, with the long-ranged forces of the Born charges. A mode's diffusivity sums its couplings to the others by the heat flux, and we gave that sum's delta function a Gaussian's standard deviation of 1.3 meV, which is four spacings of the lower half of the modes. The modes have Bose–Einstein statistics, and the structure is frozen at every temperature. Anharmonicity, the long free paths of sound waves, any electrons' heat and a film's interfaces are left out.", "known_error": "It usually reads low, and it failed its check on films. For about 55 bulk oxide glasses at room temperature, it gave a median 0.8 of the measured value, and 0.65 to 1.1 for eight in ten. About a quarter of those were measured as diffusivities, which we multiplied by our own heat capacities. For 19 oxide and nitride films the median was 0.8 too, but that range was 0.5 to 1.6, and it predicted the changes between one laboratory's films no better than assuming none. In–Zn and In–Ga–Zn oxides read 0.45 to 0.75, and no oxide of Hf or Zr could be checked. Other temperatures are nearly unchecked, and the cold values can be much lower still, as Si₃N₄'s was at 100 K.", "at_300_k_w_per_m_k": 0.836, "along_x_y_and_z_at_300_k_w_per_m_k": [0.84, 0.846, 0.823], "by_temperature_w_per_m_k": {"100 K": 0.45, "150 K": 0.609, "200 K": 0.713, "250 K": 0.784, "300 K": 0.836, "400 K": 0.906, "500 K": 0.948, "600 K": 0.976}}, "dielectric_response": {"method": "Perturbation theory in r²SCAN+rVV10 by our DFT code, on a shifted 2×2×2 mesh, with the ions' part from the harmonic modes at Γ. One soft mode can dominate that part in a cell.", "known_error": "These weren't themselves checked against measurements. In 356 oxide cells both constants were a median 2% above those of a method in VASP, whose static constant erred by about 25% against measured oxides. That one was 1.6 to 1.8 times too high for five of nine films with much La or Zr, and only 0.4 to 0.6 of the four highest measured constants, those of Nb₂O₅, SrTa₂O₆, LaLuO₃ and a bismuth borate.", "electronic_dielectric_constant": 2.25, "static_dielectric_constant": 6.38, "mean_born_charges_e": {"Li": 0.99, "Na": 1.06, "O": -1.6, "Si": 2.96}}, "run_times": ["r²SCAN+rVV10 relaxation, perturbation theory with a field and Allen–Feldman sums in our DFT code (99 atoms): 427 s on 16 vCPUs (AMD EPYC)."]}